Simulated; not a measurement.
{"material": "Hf0.5Zr0.5O2 with Ba on 6.25% of the cation sites and W on 6.25% of the cation sites, stress-free", "series": ["Hf0.5Zr0.5O2 with 2 X on cation sites and 2 W on cation sites, in a cell of 32 formula units, stress-free: the element X changes", "Hf0.5Zr0.5O2 with n Ba on cation sites and n W on cation sites, in a cell of 32 formula units, stress-free: the number n changes", "Fluorite oxides with 2 Ba on cation sites and 2 W on cation sites, in a cell of 32 formula units, stress-free: the host changes"], "method": "Plane-wave PAW DFT in our DFT code, with static nuclei, in a neutral periodic cell of 32 formula units, Hf14Zr14Ba2W2O64. Structures were searched with the learned potential PET-MAD, which also proposed the steps, and relaxed on r²SCAN+rVV10's forces at the k-point (¼, ¼, ¼). Values in r²SCAN, PBEsol and LDA are each relaxed again in that functional, on its own lattice, and HSE06's are single points on the r²SCAN+rVV10 structures. Energies, gaps and charges are taken on four k-points that include Γ, after a search for lower electronic states, which also tries spin in the main method, and in the others if the gap is narrow. A gap is between the last filled and the first empty level there, a defect's included. The smooth cutoff is centred at 570 eV, or 510 eV in HSE06. The cell's edges are free and its angles held, but for the monoclinic phase's own. The polar phase's long axis is a, its polar and spacer layers alternate along b, and its polar axis is c. Space groups are those of the pure oxides. Each phase was tested for a plateau by relaxing its atoms further, towards 0.001 eV/Å, and then its cell if they moved, and any fall of over 0.5 meV per formula unit was kept. The cations are in one fixed quasi-random arrangement. Coordinations are Hoppe's effective ones, with their weighted bond lengths. The search for the tetragonal phase leans against forms in which Hf and Zr lose their eighth bond, and of two searches for a sevenfold phase, one that keeps it whole is preferred to one that half collapses. Two cells' levels are lined up by the mean electrostatic potential at their O atoms. There is no vibrational, surface or interface energy.", "known_errors": ["The checks against measurements give mean differences, for r²SCAN+rVV10 unless another method is named. Our marks were set beforehand. A value's is in brackets, and changes between compositions or stresses have to be within 50% of their size, with 80% going the right way.", "The polar phase's lattice constants, against measured ones of HfO2 with Ce, Y or Zr and of ZrO2: 0.6% off on 16 values (mark 1%). This met our marks.", "The HSE06 gap, against a film of Hf0.5Zr0.5O2: 6% too high on 1 value (mark 10%). This met our marks.", "The tetragonal phase's energy over the monoclinic's at 0 K, against the heats of that change in hot HfO2 and ZrO2: 28% too high on 2 values (mark 30%); the change is 98% off. This missed our marks.", "Whether the dopants with which one lab found a high remanent polarisation (Y, La, Sr, Ba, Nd, Sm and Er) favour polar over monoclinic HfO2, at 6.25%, more than those with a low one (Al, Ga, In, Mg, Co and Ni): 42 of 42 pairs go the right way. This met our marks. The order within either group wasn't tested.", "Which way HfO2's phases move with more Y, Sr, Ba, Mg or Ce, against experiment: 5 of 6 go the right way. This met our marks. The wrong one is Mg's.", "Other dopants weren't checked, nor the effects of vacancies or strain.", "VASP's r²SCAN+rVV10 differs by 6% on 23 energies (of 36 meV per formula unit on average).", "In undoped crystals, on 33 energies (of 47 meV per formula unit on average), the differences from the RPA are 6% for r²SCAN+rVV10, 33% for r²SCAN, 13% for PBEsol, 35% for LDA and 50% for HSE06.", "A doped cell's stress-free phases are searched twice, the second time harder. So a lower form may remain.", "Another quasi-random arrangement of the dopants changed 84 energies between phases by 24% on average, and 28 meV per formula unit at most."], "doubts": ["Some of these results are doubtful; see the notes after them."], "energy_over_the_polar_phase_meV_per_formula_unit": {"monoclinic (P2₁/c)": {"r²SCAN+rVV10": -21.0, "r²SCAN": -39.6, "PBEsol": -31.1, "LDA": -15.0, "HSE06": -54.0, "methods_agree_on_the_sign": "yes"}, "antipolar orthorhombic (Pbca)": {"r²SCAN+rVV10": -11.8, "r²SCAN": -2.5, "PBEsol": -8.9, "LDA": -12.4, "HSE06": 1.3, "methods_agree_on_the_sign": "too close to tell"}, "tetragonal (P4₂/nmc)": {"r²SCAN+rVV10": -18.6, "r²SCAN": -15.7, "PBEsol": -15.9, "LDA": -20.0, "HSE06": -16.5, "methods_agree_on_the_sign": "yes"}, "non-polar orthorhombic (Pbcn)": {"r²SCAN+rVV10": 20.2, "r²SCAN": -4.3, "PBEsol": 20.6, "HSE06": -20.2, "methods_agree_on_the_sign": "no among these, but there is no value in LDA"}}, "lowest_of_these": {"r²SCAN+rVV10": "monoclinic", "r²SCAN": "monoclinic", "PBEsol": "monoclinic", "LDA": "tetragonal", "HSE06": "monoclinic"}, "r²SCAN+rVV10_over_the_polar_phase_in_two_other_quasi_random_arrangements_searched_once_meV_per_formula_unit": [{"monoclinic": -16.8, "antipolar": -13.5, "tetragonal": -27.4}, {"monoclinic": -10.4, "antipolar": -14.4, "tetragonal": -9.8, "Pbcn": 7.5}], "changes": {"from": "Hf0.5Zr0.5O2, stress-free", "the monoclinic (P2₁/c) phase's energy over the polar phase's, in meV per formula unit": {"r²SCAN+rVV10": 17.9, "r²SCAN": 16.1, "PBEsol": 25.3, "LDA": 29.2, "HSE06": 11.6, "methods_agree_on_the_sign": "yes"}, "the antipolar orthorhombic (Pbca) phase's energy over the polar phase's, in meV per formula unit": {"r²SCAN+rVV10": 5.0, "r²SCAN": 10.5, "PBEsol": 5.1, "LDA": 3.5, "HSE06": 11.8, "methods_agree_on_the_sign": "yes"}, "the tetragonal (P4₂/nmc) phase's energy over the polar phase's, in meV per formula unit": {"r²SCAN+rVV10": -72.5, "r²SCAN": -72.1, "PBEsol": -66.4, "LDA": -59.2, "HSE06": -70.7, "methods_agree_on_the_sign": "yes"}, "the non-polar orthorhombic (Pbcn) phase's energy over the polar phase's, in meV per formula unit": {"r²SCAN+rVV10": -68.1, "r²SCAN": -50.8, "PBEsol": -64.9, "HSE06": -39.7, "methods_agree_on_the_sign": "yes among these, but there is no value in LDA"}, "the polar phase's gap, in eV": {"r²SCAN+rVV10": -1.74, "r²SCAN": -1.65, "PBEsol": -1.59, "LDA": -1.69, "HSE06": -1.84, "methods_agree_on_the_sign": "yes"}, "the polar phase's last filled and first empty levels, in eV": {"HSE06": [0.22, -1.62]}}, "phases": {"polar orthorhombic (Pca2₁)": {"search": "PET-MAD relaxed 51 starts, of which 50 kept this phase, and r²SCAN+rVV10 refined 2.", "r²SCAN+rVV10": {"a_b_c_A": [5.313, 5.098, 5.124], "volume_per_cation_site_A3": 34.7, "by_element": {"Ba": {"coordination": 7.0, "bond_A": 2.513, "bader_charge_e": 1.55}, "Hf": {"coordination": 6.3, "bond_A": 2.122, "bader_charge_e": 2.72}, "Zr": {"coordination": 6.5, "bond_A": 2.145, "bader_charge_e": 2.69}, "W": {"coordination": 5.7, "bond_A": 1.932, "bader_charge_e": 3.12}, "O": {"coordination": 3.1, "bond_A": 2.114, "bader_charge_e": -1.33}}, "mean_anion_shifts_from_fluorite_A": {"tetragonal_along_a": 0.363, "polar_along_c": 0.251, "antipolar_along_c": 0.25}, "rms_shift_from_the_pure_phase_A": 0.19}, "r²SCAN": {"a_b_c_A": [5.345, 5.113, 5.139]}, "PBEsol": {"a_b_c_A": [5.275, 5.092, 5.113]}, "LDA": {"a_b_c_A": [5.222, 5.053, 5.07]}, "gap_eV": {"r²SCAN+rVV10": 2.84, "r²SCAN": 2.93, "PBEsol": 2.44, "LDA": 2.36, "HSE06": 3.88}}, "monoclinic (P2₁/c)": {"search": "PET-MAD relaxed 51 starts, of which 51 kept this phase, and r²SCAN+rVV10 refined 2.", "r²SCAN+rVV10": {"a_b_c_A": [5.428, 5.201, 5.16], "angles_deg": [90.0, 90.0, 97.2], "volume_per_cation_site_A3": 36.13, "by_element": {"Ba": {"coordination": 6.6, "bond_A": 2.511, "bader_charge_e": 1.55}, "Hf": {"coordination": 6.2, "bond_A": 2.108, "bader_charge_e": 2.72}, "Zr": {"coordination": 6.3, "bond_A": 2.134, "bader_charge_e": 2.68}, "W": {"coordination": 5.5, "bond_A": 1.91, "bader_charge_e": 3.16}, "O": {"coordination": 3.0, "bond_A": 2.099, "bader_charge_e": -1.33}}}, "r²SCAN": {"a_b_c_A": [5.453, 5.218, 5.164], "angles_deg": [90.0, 90.0, 97.1]}, "PBEsol": {"a_b_c_A": [5.395, 5.19, 5.182], "angles_deg": [90.0, 90.0, 97.9]}, "LDA": {"a_b_c_A": [5.294, 5.12, 5.182], "angles_deg": [90.0, 90.0, 98.5]}, "gap_eV": {"r²SCAN+rVV10": 3.03, "r²SCAN": 3.06, "PBEsol": 2.58, "LDA": 2.29, "HSE06": 4.08}, "last_filled_and_first_empty_levels'_shifts_from_the_polar_phase_eV": {"HSE06": [-0.02, 0.18]}}, "antipolar orthorhombic (Pbca)": {"search": "PET-MAD relaxed 51 starts, of which 51 kept this phase, and r²SCAN+rVV10 refined 3.", "r²SCAN+rVV10": {"a_b_c_A": [5.26, 5.067, 5.118], "volume_per_cation_site_A3": 34.1, "by_element": {"Ba": {"coordination": 7.1, "bond_A": 2.504, "bader_charge_e": 1.54}, "Hf": {"coordination": 6.6, "bond_A": 2.135, "bader_charge_e": 2.72}, "Zr": {"coordination": 6.6, "bond_A": 2.148, "bader_charge_e": 2.68}, "W": {"coordination": 6.5, "bond_A": 1.981, "bader_charge_e": 3.13}, "O": {"coordination": 3.2, "bond_A": 2.125, "bader_charge_e": -1.33}}}, "r²SCAN": {"a_b_c_A": [5.271, 5.083, 5.135]}, "PBEsol": {"a_b_c_A": [5.252, 5.062, 5.112]}, "LDA": {"a_b_c_A": [5.211, 5.021, 5.066]}, "gap_eV": {"r²SCAN+rVV10": 2.4, "r²SCAN": 2.42, "PBEsol": 2.08, "LDA": 2.03, "HSE06": 3.43}, "last_filled_and_first_empty_levels'_shifts_from_the_polar_phase_eV": {"HSE06": [0.29, -0.15]}}, "tetragonal (P4₂/nmc)": {"search": "PET-MAD relaxed 59 starts, of which 58 kept this phase, and r²SCAN+rVV10 refined 8.", "r²SCAN+rVV10": {"a_b_c_A": [5.215, 5.157, 5.133], "volume_per_cation_site_A3": 34.51, "by_element": {"Ba": {"coordination": 7.9, "bond_A": 2.562, "bader_charge_e": 1.55}, "Hf": {"coordination": 6.4, "bond_A": 2.126, "bader_charge_e": 2.73}, "Zr": {"coordination": 6.7, "bond_A": 2.159, "bader_charge_e": 2.69}, "W": {"coordination": 4.7, "bond_A": 1.863, "bader_charge_e": 3.09}, "O": {"coordination": 3.0, "bond_A": 2.116, "bader_charge_e": -1.33}}, "rms_shift_from_the_pure_phase_A": 0.31, "share_of_Hf_and_Zr_with_eight_bonds_of_those_that_vacancies_allow": 0.5}, "r²SCAN": {"a_b_c_A": [5.24, 5.166, 5.151]}, "PBEsol": {"a_b_c_A": [5.202, 5.149, 5.126]}, "LDA": {"a_b_c_A": [5.149, 5.107, 5.082]}, "gap_eV": {"r²SCAN+rVV10": 3.22, "r²SCAN": 3.24, "PBEsol": 2.85, "LDA": 2.77, "HSE06": 4.28}, "last_filled_and_first_empty_levels'_shifts_from_the_polar_phase_eV": {"HSE06": [-0.12, 0.29]}}, "non-polar orthorhombic (Pbcn)": {"search": "PET-MAD relaxed 51 starts, of which 50 kept this phase, and r²SCAN+rVV10 refined 3.", "r²SCAN+rVV10": {"a_b_c_A": [5.632, 5.017, 5.17], "volume_per_cation_site_A3": 36.52, "by_element": {"Ba": {"coordination": 7.2, "bond_A": 2.563, "bader_charge_e": 1.56}, "Hf": {"coordination": 5.7, "bond_A": 2.084, "bader_charge_e": 2.72}, "Zr": {"coordination": 5.9, "bond_A": 2.107, "bader_charge_e": 2.69}, "W": {"coordination": 5.7, "bond_A": 1.928, "bader_charge_e": 3.14}, "O": {"coordination": 2.7, "bond_A": 2.078, "bader_charge_e": -1.33}}}, "r²SCAN": {"a_b_c_A": [5.698, 5.008, 5.198]}, "PBEsol": {"a_b_c_A": [5.638, 5.008, 5.164]}, "gap_eV": {"r²SCAN+rVV10": 3.2, "r²SCAN": 3.25, "PBEsol": 2.85, "HSE06": 4.27}, "last_filled_and_first_empty_levels'_shifts_from_the_polar_phase_eV": {"HSE06": [-0.21, 0.18]}}}, "r²SCAN+rVV10_structure_of_the_polar_phase": {"cell_A": [[10.626, 0.0, 0.0], [0.0, 10.196, 0.0], [0.0, 0.0, 10.248]], "fractional_positions": {"Ba": "0.0089 0.0009 0.0027; 0.5031 0.4953 0.4921", "Hf": "0.0167 0.0089 0.5025; 0.9861 0.2423 0.7488; 0.0099 0.5093 0.5047; 0.9818 0.7451 0.2603; 0.2672 0.2290 0.4985; 0.2635 0.7496 0.5016; 0.4981 0.2391 0.2459; 0.4831 0.2397 0.7553; 0.5169 0.5090 0.9982; 0.4929 0.7478 0.2452; 0.7374 0.0110 0.7525; 0.7671 0.2502 0.0022; 0.7702 0.2378 0.5032; 0.7673 0.7433 0.9991", "Zr": "0.9853 0.2453 0.2561; 0.0094 0.5087 0.9990; 0.9810 0.7407 0.7448; 0.2380 0.0119 0.2489; 0.2362 0.0090 0.7484; 0.2625 0.2434 0.9925; 0.2319 0.5062 0.7537; 0.2751 0.7400 0.9984; 0.5170 0.0096 0.9994; 0.5133 0.0031 0.4960; 0.7384 0.0130 0.2494; 0.7394 0.5118 0.2472; 0.7330 0.5047 0.7509; 0.7622 0.7447 0.4974", "W": "0.2189 0.5075 0.2587; 0.4883 0.7422 0.7464", "O": "0.1460 0.1670 0.1400; 0.1187 0.1431 0.3797; 0.1320 0.1405 0.6232; 0.1341 0.1635 0.8626; 0.0645 0.4245 0.1940; 0.1832 0.4138 0.4152; 0.0686 0.4082 0.6758; 0.1819 0.4157 0.9309; 0.1543 0.6354 0.1355; 0.1053 0.6422 0.3805; 0.1401 0.6385 0.6232; 0.1102 0.6423 0.8778; 0.0870 0.8960 0.2107; 0.1853 0.9117 0.4418; 0.0697 0.9050 0.6767; 0.2057 0.8958 0.9097; 0.3881 0.1284 0.1250; 0.3682 0.0785 0.3799; 0.3856 0.1131 0.6236; 0.3692 0.1025 0.8765; 0.3084 0.3894 0.1710; 0.4054 0.3108 0.3955; 0.3217 0.3516 0.6615; 0.4267 0.3446 0.9248; 0.4076 0.6280 0.1126; 0.3345 0.6202 0.3477; 0.3853 0.6326 0.6436; 0.3692 0.6080 0.8718; 0.3349 0.8613 0.1576; 0.4358 0.8279 0.4271; 0.3322 0.8508 0.6710; 0.4465 0.8360 0.9049; 0.6371 0.1429 0.1199; 0.6141 0.1392 0.3721; 0.6365 0.1335 0.6237; 0.6088 0.1430 0.8750; 0.5650 0.4076 0.1736; 0.6987 0.3866 0.4033; 0.5781 0.3971 0.7042; 0.6835 0.4139 0.9346; 0.6440 0.6379 0.1164; 0.6311 0.6614 0.3604; 0.6301 0.6611 0.6400; 0.6053 0.6498 0.8698; 0.5759 0.9092 0.1740; 0.6806 0.9131 0.4302; 0.5621 0.8957 0.6852; 0.6849 0.9139 0.9292; 0.8704 0.1296 0.1433; 0.8694 0.1062 0.3823; 0.8897 0.1057 0.6277; 0.8488 0.1292 0.8637; 0.8327 0.3638 0.1610; 0.9412 0.3387 0.4333; 0.8227 0.3453 0.6703; 0.9394 0.3400 0.9261; 0.8956 0.6231 0.1236; 0.8667 0.6035 0.3772; 0.8807 0.6076 0.6231; 0.8588 0.5914 0.8788; 0.8269 0.8530 0.1690; 0.9279 0.8430 0.4291; 0.8147 0.8495 0.6695; 0.9144 0.8199 0.9033"}}, "notes_on_the_results": {"doubts": ["The cell that is listed as tetragonal is so only on average. It has distorted with the cell's own period, and only 50% of the Hf and Zr that could have eight bonds keep them. An undistorted tetragonal phase would lie higher.", "In LDA, the Pbcn phase relaxed to a structure nearer to the tetragonal phase. It ended 0.31 Å rms from the pure tetragonal phase, with 0 atoms over 0.7 Å from its sites, and 15% of the way to the monoclinic phase."]}, "run_times": ["one phase's search with PET-MAD, and its r²SCAN+rVV10 relaxations in our DFT code, 20 runs (96 atoms): 130 to 1,304 s each on 8 vCPUs (AMD EPYC, AMD EPYC 9755, Intel Xeon, Intel Xeon Platinum 8124M).", "tighter r²SCAN+rVV10 relaxations of the phases in our DFT code, 14 runs (96 atoms): 67 to 107 s each on 8 vCPUs (AMD EPYC 9755).", "r²SCAN+rVV10 single points in our DFT code, with a search for lower electronic states and Bader charges (96 atoms): 1,867 s on 8 vCPUs (AMD EPYC 9755).", "the phases, bands and saddle relaxed again in r²SCAN, in our DFT code, with steps from PET-MAD (96 atoms): 4,481 s on 8 vCPUs (AMD EPYC 9755).", "tighter r²SCAN relaxations of the phases in our DFT code (96 atoms): 324 s on 8 vCPUs (AMD EPYC 9755).", "r²SCAN single points in our DFT code, with a search for lower electronic states (96 atoms): 784 s on 8 vCPUs (AMD EPYC 9755).", "the phases, bands and saddle relaxed again in PBEsol, in our DFT code, with steps from PET-MAD (96 atoms): 3,113 s on 8 vCPUs (AMD EPYC 9755).", "tighter PBEsol relaxations of the phases in our DFT code (96 atoms): 355 s on 8 vCPUs (AMD EPYC 9755).", "PBEsol single points in our DFT code, with a search for lower electronic states (96 atoms): 285 s on 8 vCPUs (AMD EPYC 9755).", "the phases, bands and saddle relaxed again in LDA, in our DFT code, with steps from PET-MAD (96 atoms): 3,173 s on 8 vCPUs (AMD EPYC 9755).", "tighter LDA relaxations of the phases in our DFT code (96 atoms): 234 s on 8 vCPUs (AMD EPYC 9755).", "LDA single points in our DFT code, with a search for lower electronic states (96 atoms): 177 s on 8 vCPUs (AMD EPYC 9755).", "HSE06 single points in our DFT code, with a search for lower electronic states (96 atoms): 79 s on one H100.", "r²SCAN+rVV10 single points in our DFT code, with a search for lower electronic states, 2 runs (96 atoms): 364 to 518 s each on 8 vCPUs (AMD EPYC 9755, Intel Xeon Platinum 8124M)."]}